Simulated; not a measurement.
{"formula": "NaVCl4", "space_group": "C2/c", "property": "magnetic ground state among collinear orders", "method": {"name": "r²SCAN+U+rVV10 (U = 1 eV on V)", "program": "dft", "known_error": "On oxides and halides with a U in our tests, it told rightly whether a magnet has a net moment or is an antiferromagnet in 158 of 184, missed measured ordered moments by 0.3 μB on average, and gave an order to 10 of 11 that really have none. Its competing phases and elements may have used any of our builds. Put on one zero, their energies agreed within 0.13 meV per atom in nine of ten, but about one magnetic run in fifty ended in another state."}, "notes": ["The moments are spins alone, and a site's is that within a sphere whose radius is about 0.4 of its atom's shortest bond.", "In our tests on five chlorides and bromides, the gap in r²SCAN with a U was up to 1.5 eV too narrow."], "caution": "Some of these results are doubtful; see the notes after them.", "structure": {"cell": {"a": 7.083, "b": 15.053, "c": 6.222, "beta": 120.71}, "sites": [["Na", "4e", 0, 0.1995, 0.25], ["V", "4e", 0, 0.9385, 0.25], ["Cl", "8f", 0.2182, 0.0531, 0.2075], ["Cl", "8f", 0.2359, 0.1685, 0.7491]], "relaxed_in": "r²SCAN+U+rVV10 (U = 1 eV on V)", "starting_structure": "a calculated one from the Alexandria database"}, "values": {"magnetic_order": "ferromagnetic", "kind_of_order_is_decided_in_this_method": false, "net_moment_μB_per_formula_unit": 2.0, "magnetisation_T": 0.16, "site_moments_μB": {"V": 1.74}, "list_of_orders": [{"order": "parallel spins", "energy_meV_per_magnetic_atom": 0}, {"order": "spins opposed in none of the V–V pairs at 3.62 Å, all at 6.38 Å and half at 6.57 Å", "energy_meV_per_magnetic_atom": 0.3}, {"order": "spins opposed in none of the V–V pairs at 3.62 Å, none at 6.38 Å and all at 6.57 Å", "energy_meV_per_magnetic_atom": 0.5}, {"order": "spins opposed in 1/4 of the V–V pairs at 3.62 Å, 3/4 at 6.38 Å and 1/4 at 6.57 Å", "energy_meV_per_magnetic_atom": 2.8}, {"order": "spins opposed in all of the V–V pairs at 3.62 Å, none at 6.38 Å and half at 6.57 Å", "energy_meV_per_magnetic_atom": 11.2}]}, "ground_state": {"method": "r²SCAN+U+rVV10", "program": "dft", "energy_above_hull_meV_per_atom": 32}, "notes_on_the_results": {"notes": ["By their coarse meshes of k-points, the list's energies can be several meV off.", "The magnetic order is undecided, since the lowest states are too close to rank with confidence. One of them has opposed spins and no net moment, and the values are for another.", "This is the lowest state found from 16 collinear starts. The list's distances and energies, per V, are from rougher runs with fewer k-points, on the structure relaxed from parallel spins. With the full k-points, and relaxed only where that promised a gain, the best other state lies 0.3 meV per V higher. The gap depends on the order: in r²SCAN+U+rVV10 and on the same k-points, another state, with opposed spins and no net moment, has a gap that is 0.14 eV wider. The list leaves out further states, from +5.2 up.", "The electrons with a U may settle in several states, and this is the lowest that a search found in this cell."]}}